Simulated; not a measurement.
{"formula": "Sb2Te3", "space_group": "P-3m1", "property": "phonon spectrum", "method": {"name": "harmonic phonons by finite displacements in r²SCAN+rVV10", "program": "The DFT code for the forces and phonopy 4.13 for the interpolation, with our own scripts for the force constants and sums", "known_error": "In our tests of r²SCAN on insulators without moments, the highest optical frequency at Γ, without any longitudinal shift, was typically 1.3% from the measured one (91 crystals) and the entropy at 298 K 1.2% (62), with nine in ten within about 6 and 4%, but one soft polar mode was 30% too low."}, "notes": ["The force constants are from frozen waves at 4 distinct wavevectors, on a superlattice that is at least 8 Å across.", "The LO–TO splitting is from Born charges and ε∞ found by perturbation theory with r²SCAN.", "The sums over the modes are given whether or not the crystal survives to each temperature, and leave out anharmonicity and thermal expansion.", "An instability between the calculated wavevectors could be missed, as could a weak one to a uniform strain.", "The Debye temperature is that of a Debye spectrum with the same mean frequency, and can lie far from the usual one, which rests on the sound waves.", "The dispersion's lines are in the reciprocal axes of the conventional cell, and run from Γ up to the wave that doubles the primitive cell. A point with * is interpolated, which is least sure for the lowest branches, and can make a real mode imaginary. At ζ = 0 the longitudinal modes have their shift for that direction. On a superlattice under 10 Å across, a low mode with * can be off by half or more, as one was in our test of HfVGe.", "The values leave out spin–orbit coupling.", "The remaining notes are on the crystal's structure and ground state.", "Without spin–orbit coupling, a narrow gap in r²SCAN+rVV10 of a compound of Sb, Te, Hg or Tl can be too wide as well as too narrow.", "With spin–orbit coupling a gap in r²SCAN+rVV10 is usually too narrow, so it needn't be nearer the real one than the gap without."], "caution": "Some of these results are doubtful; see the notes after them.", "values": {"has_imaginary_modes": false, "highest_frequency_cm-1": 176, "optical_frequencies_at_gamma_cm-1": [49, 49, 72, 73, 73, 103, 103, 111, 111, 114, 161, 174], "frequencies_at_zone_boundary_cm-1": {"A": [14, 14, 28, 46, 46, 64, 68, 68, 104, 104, 112, 112, 118, 169, 176], "M": [34, 49, 61, 65, 68, 77, 77, 77, 97, 103, 106, 107, 110, 138, 157], "L": [38, 48, 62, 63, 68, 73, 80, 81, 99, 102, 105, 105, 110, 133, 159]}, "dispersion_cm-1": {"(ζ, 0, 0)": {"ζ = 0": [0, 0, 0, 49, 49, 72, 73, 103, 103, 111, 111, 114, 143, 161, 174], "ζ = 1/8*": [18, 27, 38, 51, 57, 69, 77, 99, 104, 108, 109, 121, 143, 158, 166], "ζ = 1/4*": [34, 45, 55, 56, 66, 73, 87, 94, 98, 99, 103, 127, 133, 149, 155], "ζ = 3/8*": [35, 49, 59, 59, 68, 82, 84, 92, 94, 99, 100, 109, 120, 140, 156], "ζ = 1/2": [34, 49, 61, 65, 68, 77, 77, 77, 97, 103, 106, 107, 110, 138, 157]}, "(ζ, ζ, 0)": {"ζ = 0": [0, 0, 0, 49, 49, 72, 73, 103, 103, 111, 111, 114, 143, 161, 174], "ζ = 1/6*": [40, 49, 55, 63, 65, 75, 88, 91, 95, 100, 101, 128, 132, 145, 147], "ζ = 1/4*": [46, 50, 62, 68, 70, 80, 86, 93, 93, 97, 97, 110, 120, 136, 138], "ζ = 1/3*": [49, 49, 64, 64, 78, 85, 88, 93, 93, 96, 96, 108, 114, 129, 129], "ζ = 1/2": [34, 49, 61, 65, 68, 77, 77, 77, 97, 103, 106, 107, 110, 138, 157]}, "(0, 0, ζ)": {"ζ = 0": [0, 0, 0, 49, 49, 72, 73, 73, 103, 103, 111, 111, 117, 168, 174], "ζ = 1/8*": [5, 5, 10, 48, 48, 71, 72, 72, 103, 103, 111, 111, 117, 169, 175], "ζ = 1/4*": [9, 9, 19, 48, 48, 68, 71, 71, 103, 103, 111, 111, 118, 169, 175], "ζ = 3/8*": [13, 13, 25, 47, 47, 65, 69, 69, 103, 103, 112, 112, 118, 169, 176], "ζ = 1/2": [14, 14, 28, 46, 46, 64, 68, 68, 104, 104, 112, 112, 118, 169, 176]}}, "density_of_states": {"bin_width_cm-1": 10, "percent_of_modes": [0, 0, 1, 4, 7, 9, 12, 7, 7, 17, 12, 5, 4, 6, 4, 4, 1, 0]}, "mean_frequency_cm-1": 90, "mean_frequency_by_element_cm-1": {"Sb": 91, "Te": 89}, "debye_temperature_of_the_mean_frequency_K": 172, "widest_gap_cm-1": 0, "zero_point_energy_meV_per_atom": 16.7, "vibrational_free_energy_meV_per_atom": {"50 K": 15, "100 K": 7, "200 K": -26, "298 K": -70, "600 K": -250, "1000 K": -549}, "vibrational_entropy_J_per_K_mol_atoms": {"50 K": 9.4, "100 K": 22.3, "200 K": 38.2, "298 K": 47.9, "600 K": 65.2, "1000 K": 77.9}, "isochoric_heat_capacity_J_per_K_mol_atoms": {"50 K": 14.9, "100 K": 21.5, "200 K": 24.0, "298 K": 24.5, "600 K": 24.8, "1000 K": 24.9}, "isochoric_specific_heat_at_298_K_J_per_g_K": 0.196, "mean_on_site_force_constant_N_per_m": {"Sb": 70, "Te": 66}, "rms_displacement_along_one_axis_at_298_K_Å": {"Sb": 0.121, "Te": 0.108}, "rms_displacement_along_one_axis_at_0_K_Å": {"Sb": 0.044, "Te": 0.041}, "rms_displacement_by_axis_at_298_K_Å": {"Sb": {"c": 0.142, "perpendicular to c": 0.109}, "Te": {"c": 0.116, "perpendicular to c": 0.104}}}, "measured": ["Measured on Sb2Te3 (trigonal, R-3m): Debye temperature 160 K (80 K).", "Measured on Sb2Te3 (R-3m): Debye temperature 157 K.", "Measured on Sb2Te3 (R-3m): Debye temperature 160 K.", "Measured on Sb2Te3 (R-3m): heat capacity 120 J/(mol K).", "Measured on Sb2Te3 (R-3m): heat capacity 30.767 cal/(mol K) (298 K).", "Measured on Sb2Te3 (R-3m): heat capacity 128.8 J/(mol K) (298 K).", "Measured on Sb2Te3 (rhombohedral): highest zone-centre phonon 165 cm⁻¹ (A1g mode).", "Measured on Sb2Te3 (rhombohedral layered tetradymite type, R-3m): highest zone-centre phonon 165.3 cm⁻¹ (single crystal, 300 K, Raman spectroscopy).", "Measured on Sb2Te3 (rhombohedral, R-3m): highest zone-centre phonon 165 cm⁻¹ (Raman spectroscopy).", "Measured on Sb2Te3 (R-3m): standard entropy 246.1 J/(mol K), or 49.22 J/(K·mol of atoms) (298 K).", "Measured on Sb2Te3 (R-3m): standard entropy 246.1 J/(mol K) (298 K).", "Measured on Sb2Te3 (trigonal, R-3m): standard entropy 234 J/(mol K), or 46.8 J/(K·mol of atoms)."], "structure": {"cell": {"a": 4.267, "c": 10.584}, "sites": [["Sb", "2d", "1/3", "2/3", 0.1876], ["Te", "1a", 0, 0, 0], ["Te", "2d", "1/3", "2/3", 0.6514]], "relaxed_in": "r²SCAN+rVV10", "starting_structure": "a calculated one from the Open Quantum Materials Database"}, "ground_state": {"method": "r²SCAN+rVV10", "program": "dft", "energy_above_hull_meV_per_atom": 0, "magnetic_order": "none"}, "notes_on_the_results": {"notes": ["The optical frequencies at Γ are without the shift of the longitudinal modes, which takes none above the highest.", "The zone's boundary is listed only where a wave doubles the cell. The softest mode there has 61% of its kinetic energy on Te and 39% on Sb, and moves the atoms mostly perpendicular to c.", "The spectrum has no gap wider than 6 cm⁻¹.", "The displacements are rough, since they rest on long waves that slide layers, chains or molecules past one another."]}, "run_times": {"this_property": ["r²SCAN+rVV10 single point (5 atoms, 400 k-points): 18 s on 4 vCPUs (AMD EPYC).", "r²SCAN+rVV10 single point, 21 runs: from 12 s (5 atoms, 400 k-points) to 27 s (10 atoms, 200 k-points) on 16 vCPUs (AMD EPYC), summing to 7.4 min.", "r²SCAN DFPT permittivity and Born charges with their ground state (5 atoms, 243 k-points, 3,087-point k-mesh for the density and further k-points of its own for the field's response): 39 s on 16 vCPUs (AMD EPYC).", "phonopy, phonon spectrum and thermal properties from given force constants (5 atoms): 2 s on 4 vCPUs (AMD EPYC).", "phonopy, phonon density of states from given force constants (5 atoms): 1 s on 4 vCPUs (AMD EPYC).", "phonopy, phonon dispersion from given force constants (5 atoms): 2 s on 4 vCPUs (AMD EPYC).", "Together these used 2.2 vCPU-hours."]}}